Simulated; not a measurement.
{"formula": "Ti4Al2ON", "space_group": "P-3m1", "property": "electric field gradients and quadrupole couplings", "method": {"name": "r²SCAN", "program": "dft", "known_error": "In our tests on 74 crystals, 83 quadrupole couplings of various elements lay typically 10% from the measured ones, and within 25% four times in five, though small ones can be far off."}, "notes": ["The gradients are for atoms at rest. Vzz is the tensor's principal value of largest size. A coupling is the size of eQVzz/h, for the isotope's tabulated quadrupole moment Q (Stone, IAEA, INDC(NDS)-0833, 2021). A site's number counts its element's sites in the structure's order."], "caution": "Some of these results are doubtful; see the notes after them.", "values": {"sites": {"Ti1": {"Vzz_1e21_V_per_m2": 1.06, "asymmetry": 0.0, "isotope": "49Ti", "quadrupole_coupling_size_MHz": 6.3, "highest_NQR_line_MHz": 1.35}, "Ti2": {"Vzz_1e21_V_per_m2": 1.36, "asymmetry": 0.0, "isotope": "49Ti", "quadrupole_coupling_size_MHz": 8.11, "highest_NQR_line_MHz": 1.74}, "Al": {"Vzz_1e21_V_per_m2": -3.85, "asymmetry": 0.0, "Vzz_axis": "along c", "isotope": "27Al", "quadrupole_coupling_size_MHz": 13.7, "highest_NQR_line_MHz": 4.1}, "O": {"Vzz_1e21_V_per_m2": -0.71, "asymmetry": 0.0, "isotope": "17O", "quadrupole_coupling_size_MHz": 0.439, "highest_NQR_line_MHz": 0.132}, "N": {"Vzz_1e21_V_per_m2": 0.36, "asymmetry": 0.0, "isotope": "14N", "quadrupole_coupling_size_MHz": 0.178, "highest_NQR_line_MHz": 0.133}}}, "structure": {"cell": {"a": 2.94, "c": 13.845}, "sites": [["Ti", "2d", "1/3", "2/3", 0.0939], ["Ti", "2d", "1/3", "2/3", 0.415], ["Al", "2d", "1/3", "2/3", 0.7481], ["O", "1a", 0, 0, 0], ["N", "1b", 0, 0, 0.5]], "relaxed_in": "r²SCAN", "starting_structure": "a calculated one, made by putting other elements into a structure from the Materials Project or the Crystallography Open Database and relaxing it with the learned potential PET-OMat"}, "ground_state": {"method": "r²SCAN", "program": "dft", "energy_above_hull_meV_per_atom": 38, "magnetic_order": "none"}, "notes_on_the_results": {"notes": ["By Löwdin's projections, Al's p orbital along the axis of Vzz holds 1.04 electrons, and the two across it 0.70 each on average. These counts move charge from anions to cations, so they compare only between sites with like neighbours, and to about 0.03 electron. In our tests such counts followed large changes of a gradient, but not always those of about 10%.", "At Ti1, Ti2, O and N, a coarser mesh of k-points may change the gradient by up to a quarter, or by 0.04 × 10²¹ V/m² where it is small."]}, "run_times": {"this_property": ["r²SCAN single point with electric field gradients, 2 runs (8 atoms): 9 s (2,178 k-points) and 11 s (4,500 k-points) on 16 vCPUs (AMD EPYC).", "r²SCAN single point (8 atoms, 972 k-points): 15 s on 4 vCPUs (AMD EPYC).", "Together these used 6.3 vCPU-minutes."]}}